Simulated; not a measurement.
{"formula": "K3SrNp2O9", "space_group": "P3m1", "property": "Mössbauer parameters", "of": {"nucleus": "237Np"}, "method": {"name": "r²SCAN", "program": "dft", "known_error": "In our tests its isomer shifts missed 6 measured ones by 6 mm/s on average, of a range of 92."}, "notes": ["The parameters are for atoms at rest. They are calculated with harder PAW data than usual. Velocities are for the γ ray of 59.54 keV. They are calculated without the U, on the structure and in the magnetic order that r²SCAN+U gave. The coupling is eQVzz, for the ground level's tabulated quadrupole moment Q of +3886 mb (Stone, IAEA, INDC(NDS)-0833, 2021). A site's number counts its element's sites in the structure's order.", "The isomer shift is against NpAl₂, from the density at the nucleus by a straight line that is fitted to the measured shifts of 6 sites. So few sites, of which only one is in a metal, make the known error itself unsure. The one of Np(VI) was missed by 16 mm/s when it was left out of the fit. We haven't compared this nucleus's calculated couplings with measured ones.", "Spin–orbit coupling is left out, which can move the gradients at and beside Np. In our tests it moved some heavy elements' by next to nothing, and Bi's in Bi₂Se₃ by over half.", "The gradients are those of the magnetic state, whose order, uneven filling of the orbitals or slight distortion can give a site a gradient or an asymmetry that the structure's symmetry forbids.", "The remaining notes are on the crystal's structure and ground state.", "The ground state's moments on neptunium are the spins alone, without the orbital moments that spin–orbit coupling brings. The real moments on neptunium, and their order, may be quite different, or they may vanish.", "With spin–orbit coupling a gap in r²SCAN+U is usually too narrow, so it needn't be nearer the real one than the gap without.", "r²SCAN+U can choose the wrong magnetic order, or give one to a crystal that really has none.", "With a U, an order of the f orbitals can distort a crystal far more than it really does."], "caution": "The crystal's structure or ground state is in some doubt; see the notes after the results.", "structure": {"cell": {"a": 6.137, "c": 7.579}, "sites": [["K", "1a", 0, 0, 0], ["K", "1b", "1/3", "2/3", 0.3295], ["K", "1c", "2/3", "1/3", 0.6494], ["Sr", "1a", 0, 0, 0.4927], ["Np", "1b", "1/3", "2/3", 0.8364], ["Np", "1c", "2/3", "1/3", 0.1539], ["O", "3d", 0.1831, 0.8169, 0.6882], ["O", "3d", 0.4955, 0.5045, 0.991], ["O", "3d", 0.8185, 0.1815, 0.3016]], "relaxed_in": "r²SCAN+U (U = 1 eV on Np)", "starting_structure": "a calculated one from the Alexandria database"}, "values": {"sites": {"Np1": {"isomer_shift_mm_per_s": -81, "quadrupole_coupling_mm_per_s": null}, "Np2": {"isomer_shift_mm_per_s": -59, "quadrupole_coupling_mm_per_s": null}}, "mean_isomer_shift_mm_per_s": -70}, "ground_state": {"method": "r²SCAN+U", "program": "dft", "energy_above_hull_meV_per_atom": 70, "magnetic_order": "ferromagnetic", "kind_of_order_is_decided_in_this_method": false}, "notes_on_the_results": {"notes": ["At Np1 the calculation gives a quadrupole coupling eQVzz of +23.30 mm/s, from Vzz = +11.9 along c and η = 0, with Vzz in 10²¹ V/m².", "At Np2 the calculation gives a quadrupole coupling eQVzz of +37.36 mm/s, from Vzz = +19.1 along c and η = 0, with Vzz in 10²¹ V/m².", "No quadrupole coupling is given as a value, since the f shell may be partly filled, and this calculation can't be relied on for which of its orbitals are filled.", "No hyperfine field is given, since at Np it usually comes mostly from the 5f electrons' orbital moment, which needs spin–orbit coupling.", "The remaining notes are on the crystal's structure and ground state.", "The crystal's relaxation began in space group P-3m1 with 15 atoms in the primitive cell, and didn't keep that symmetry.", "The magnetic order is undecided, since the lowest states are too close to rank with confidence.", "The electrons with a U may settle in several states, and this is the lowest that a search found in this cell."]}, "run_times": {"this_property": ["r²SCAN single point, 2 runs (15 atoms, spin-polarised): 43 s (36 k-points) and 99 s (144 k-points) on 4 vCPUs (Intel Xeon).", "r²SCAN single point with electric field gradients (15 atoms, 144 k-points, spin-polarised, 800 eV cutoff): 3.5 min on 4 vCPUs (Intel Xeon).", "Together these used 23 vCPU-minutes."]}}